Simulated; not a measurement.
{"title": "CH₃* + H* → CH₄(g), at two neighbouring top atoms (Ge–CH₃ and Ge–H) on otherwise H-covered Si(111)", "sort": "recombinative desorption", "process": "epitaxy on Si from the vapour, or its doping, pretreatment or contamination", "equation": "CH₃* + H* → CH₄(g)", "surface": "H-covered Si(111): unreconstructed. Each dangling bond bears H, except at the reacting site. The site is two neighbouring top atoms (Ge and Ge), of which the first bears CH₃ and the second H. In the equation, * marks a group on the surface.", "series": [{"series": "recombinative desorption, as the reaction changes (crystal: Si; face: (111); cover of the other sites: H; site: two neighbouring top atoms; site's atoms: Ge and Ge)", "what_changes": "the reaction", "here": "CH₃* + H* → CH₄(g), at two neighbouring top atoms (Ge–CH₃ and Ge–H)"}, {"series": "recombinative desorption, as the face changes (reaction: CH₃* + H* → CH₄(g); crystal: Si; cover of the other sites: H; site's atoms: Ge and Ge)", "what_changes": "the face", "here": "(111), at two neighbouring top atoms (Ge–CH₃ and Ge–H)"}, {"series": "recombinative desorption, as the site's atoms change (reaction: CH₃* + H* → CH₄(g); crystal: Si; face: (111); cover of the other sites: H; site: two neighbouring top atoms)", "what_changes": "the site's atoms", "here": "at two neighbouring top atoms (Ge–CH₃ and Ge–H)"}], "method": {"slab": "The slab has 8 atomic layers, and was built at the bulk's r²SCAN+rVV10 lattice constants. Its lowest two layers are held, as is the underside's ending of H. The top's reconstruction and cover were chosen, and weren't tested against others. For this record DFT relaxed all but the 27 held atoms of the slab's 93 (Ge₂Si₇₀CH₂₀), in a periodic cell of 11.53 by 11.53 Å at 120° (1.15 nm²) that is 27.5 Å high.", "dft": "Plane-wave PAW DFT in our DFT code, with a cutoff of 510 eV (around which the plane waves fade out), a 2×2 mesh of k-points shifted from Γ by 0.5 and 0.5 of a step, Gaussian smearing of 0.02 eV and a dipole correction. Each gas is one molecule in a box, at the same cutoff. Structures were converged on r²SCAN+rVV10's own forces, to 0.03 eV/Å unless a doubt says otherwise, by our optimiser, in which a learned potential only chooses the next point. Each energy is then a single point with a search for lower electronic states, magnetic ones included. The values in HSE06-D3(BJ), rev-vdW-DF2 and RPBE are such single points on r²SCAN+rVV10's structures, and not those methods' own minima or saddles. RPBE has no dispersion term, so can put a state that dispersion binds, as it does a large adsorbed molecule, far too high.", "search": "Paths were searched with the potential PET-MAD (PET-MAD-S 1.6, learned from r²SCAN without spin), with D3(BJ) added. From 1 choice of reacting atoms it relaxed 95 poses with the bonds half made, tried to climb from 1 of them to saddles, and drove the bonds from 10 other starts, and found 11 paths, repeats included. 3 of the lowest paths were then tried in DFT. The record gives one that runs downhill from the gas if there is one, and otherwise the lowest, preferring those without side reactions. Each saddle has a negative curvature in DFT, and was followed down on both sides. A lower path, or another reaction altogether, may exist.", "zero_point_terms": "They are harmonic, from the vibrations of 12 atoms at and around the reacting bonds, with all the others held. Each is for r²SCAN+rVV10's own states, and needn't suit a method whose value is between others."}, "known_errors": ["This sort of step missed our check against measurements. Against 6 measured barriers to the desorption of H₂ from Si, Ge and diamond, and of HCl and HBr from Ge, with zero-point terms added and the lowest of our mechanisms for each, r²SCAN+rVV10 was off by 0.33 eV on average (15% of their mean size), and too high in 4. On the same structures the error was 0.34 eV (15%) in HSE06-D3(BJ), 0.43 eV (19%) in rev-vdW-DF2, 0.49 eV (21%) in RPBE. Of 8 differences over 0.3 eV between those cases, r²SCAN+rVV10 had the right sign in 8, and was off by 0.63 eV (39%) on average. Most of the references rest on desorption peaks with an assumed prefactor, and are uncertain by about 15%. The largest misses, on diamond, are each for one mechanism. ", "In 94 random steps of this kind, a second search with two to four times the tries found a path more than 0.1 eV lower, or one with no barrier, in 6, where barriers averaged 1.0 eV. Six slower ones hadn't ended, and neither search can find a mechanism that wasn't among its routes.", "On our structures, mostly of non-metals, VASP's single points repeated 133 of r²SCAN+rVV10's barriers to 0.008 eV on average (1% of their mean size), and 159 reaction energies to 0.012 eV (1%). A finer k-mesh moved such values by under 0.01 eV on average (under 1%), and by 0.17 eV at most.", "Energies are electronic ones, extrapolated to no smearing, with no zero-point, thermal or entropy terms and no spin–orbit coupling. They hold for this slab and coverage, and the slab's size wasn't varied for this case."], "doubts": ["Some of these results are doubtful; see the notes after them."], "reacting_bonds": {"site_and_mechanism": "the two groups join and leave", "bonds_to_form": ["C90–H89"], "bonds_to_break": ["Ge5–C90", "Ge1–H89"]}, "outcome": "One saddle was found on the path.", "values": [{"quantity": "barrier", "definition": "The energy of the saddle less that of the surface before the step.", "eV": {"r²SCAN+rVV10": 2.58, "HSE06-D3(BJ)": 2.66, "rev-vdW-DF2": 2.34, "RPBE": 2.41}, "agreement": "The slab's 3 methods with dispersion span 0.32 eV, or 12% of r²SCAN+rVV10's value.", "zero_point_term_to_add_eV": {"r²SCAN+rVV10": -0.11}}, {"quantity": "reverse barrier", "definition": "The energy of the saddle less that of the path's end.", "eV": {"r²SCAN+rVV10": 1.26, "HSE06-D3(BJ)": 1.35, "rev-vdW-DF2": 1.32, "RPBE": 1.48}, "agreement": "The slab's 3 methods with dispersion span 0.09 eV, or 7% of r²SCAN+rVV10's value.", "zero_point_term_to_add_eV": {"r²SCAN+rVV10": -0.14}}, {"quantity": "reaction energy", "definition": "The energy of the products apart less that of the surface before the step. It's negative where the step releases energy. The surface after is the lowest of 3 relaxed forms.", "eV": {"r²SCAN+rVV10": 1.42, "HSE06-D3(BJ)": 1.48, "rev-vdW-DF2": 1.37, "RPBE": 0.97}, "agreement": "The slab's 3 methods with dispersion agree on the sign, and span 0.11 eV, or 8% of r²SCAN+rVV10's value. RPBE, without dispersion, has the same sign as r²SCAN+rVV10.", "zero_point_term_to_add_eV": {"r²SCAN+rVV10": 0.01}}, {"quantity": "reaction energy before anything leaves", "definition": "The energy of the path's end less that of the surface before the step.", "eV": {"r²SCAN+rVV10": 1.33, "HSE06-D3(BJ)": 1.31, "rev-vdW-DF2": 1.02, "RPBE": 0.93}, "agreement": "The slab's 3 methods with dispersion agree on the sign, and span 0.31 eV, or 23% of r²SCAN+rVV10's value. RPBE, without dispersion, has the same sign as r²SCAN+rVV10.", "zero_point_term_to_add_eV": {"r²SCAN+rVV10": 0.02}}, {"quantity": "desorption energy of what leaves", "definition": "The energy of the products apart less that of the path's end. It includes the surface's relaxation afterwards, and no barrier to it was searched for.", "eV": {"r²SCAN+rVV10": 0.1, "HSE06-D3(BJ)": 0.17, "rev-vdW-DF2": 0.35, "RPBE": 0.04}, "agreement": "The slab's 3 methods with dispersion agree on the sign, and span 0.25 eV. RPBE, without dispersion, has the same sign as r²SCAN+rVV10.", "zero_point_term_to_add_eV": {"r²SCAN+rVV10": -0.01}}], "rate_constants": {"about": "log₁₀ of rates in s⁻¹ over one saddle at one site, by harmonic transition-state theory. Each takes its method's energies, and r²SCAN+rVV10's quantum vibrations of the atoms that the zero-point terms cover, with those under 50 cm⁻¹ raised to that. The spread is that of the methods with dispersion. It isn't the whole error, since tunnelling, other paths, anharmonic motion and the other atoms' entropy are left out. None is given where a barrier is too low for the theory, or from a molecule that the method binds by under 3kT. They haven't been checked against measurements, and aren't rates of growth or etching.", "tables": [{"of": "From the surface before the step over the saddle.", "rates": [{"celsius": 400, "log10_per_second": {"r²SCAN+rVV10": -5.6, "HSE06-D3(BJ)": -6.2, "rev-vdW-DF2": -3.8, "RPBE": -4.3}, "spread_in_decades": 2.4}, {"celsius": 600, "log10_per_second": {"r²SCAN+rVV10": -1.3, "HSE06-D3(BJ)": -1.7, "rev-vdW-DF2": 0.1, "RPBE": -0.3}, "spread_in_decades": 1.8}, {"celsius": 800, "log10_per_second": {"r²SCAN+rVV10": 1.5, "HSE06-D3(BJ)": 1.1, "rev-vdW-DF2": 2.6, "RPBE": 2.3}, "spread_in_decades": 1.5}, {"celsius": 1000, "log10_per_second": {"r²SCAN+rVV10": 3.3, "HSE06-D3(BJ)": 3.0, "rev-vdW-DF2": 4.3, "RPBE": 4.0}, "spread_in_decades": 1.3}]}, {"of": "Backwards from the path's end over the saddle. The molecule can desorb instead, so this doesn't rank gases by how readily they react.", "rates": [{"celsius": 400, "log10_per_second": {"r²SCAN+rVV10": null, "HSE06-D3(BJ)": null, "rev-vdW-DF2": 1.4, "RPBE": null}}, {"celsius": 600, "log10_per_second": {"r²SCAN+rVV10": null, "HSE06-D3(BJ)": null, "rev-vdW-DF2": 3.5, "RPBE": null}}, {"celsius": 800, "log10_per_second": {"r²SCAN+rVV10": null, "HSE06-D3(BJ)": null, "rev-vdW-DF2": 4.7, "RPBE": null}}, {"celsius": 1000, "log10_per_second": {"r²SCAN+rVV10": null, "HSE06-D3(BJ)": null, "rev-vdW-DF2": 5.6, "RPBE": null}}]}]}, "states": {"about": "All of these are r²SCAN+rVV10's, unless a key names another method. An atom's number is its place in the cell, and a bonded neighbour is any atom within about 1.3 times the sum of the covalent radii, which at a saddle can be a mere contact. Energies count from the surface before the step, with any arriving gas far away. An imaginary wavenumber is from DFT's curvature along a direction that the optimiser's model gave, so its size is a lower limit. Stiff vibrations are the harmonic ones above 1300 cm⁻¹, of the atoms around the reacting bonds alone. Bader's charges are left out where their basins were doubtful, and on a slab with covalent bonds between like atoms, where their signs can mislead. Löwdin's are on another scale, and are too positive by the electrons that their orbitals miss, as their mean shows. Atoms' moments are Hirshfeld's. A slab's gap and edges are those of the whole thin slab at its k-points, surface states and underside included, so they aren't the material's own. Those points omit Γ, so they can overstate even the slab's gap, and serve only to compare states. Where a molecule has no bound empty level, its LUMO is a state of its box. The dipole is the whole cell's, and is positive where its positive end is on top.", "in_order": [{"state": "the surface before the step", "is": "a minimum", "energy_eV": 0.0, "lengths_Å": {"C90–H89": 3.89, "Ge5–C90": 1.97, "Ge1–H89": 1.54}, "stiff_vibrations_per_cm": [1449, 1452, 2045, 3036, 3128, 3129], "bonded_neighbours_Å": {"Ge1": "H89 1.54, Si14 2.37, Si10 2.37, Si13 2.38", "Ge5": "C90 1.97, Si14 2.38, Si18 2.38, Si17 2.38", "H89": "Ge1 1.54", "C90": "H91 1.09, H93 1.09, H92 1.09, Ge5 1.97"}, "loewdin_charges_e": {"Ge1": 0.02, "Ge5": 0.22, "H89": -0.02, "C90": -0.67, "mean of all atoms": 0.04}, "gap_eV": {"r²SCAN+rVV10": 1.25, "HSE06-D3(BJ)": 1.67}, "band_edges_from_the_vacuum_eV": {"r²SCAN+rVV10": {"highest_filled": -4.84, "lowest_empty": -3.59}, "HSE06-D3(BJ)": {"highest_filled": -5.07, "lowest_empty": -3.4}}, "dipole_e_Å": 0.09}, {"state": "the path's start", "is": "a minimum", "energy_eV": 0.0, "lengths_Å": {"C90–H89": 3.88, "Ge5–C90": 1.97, "Ge1–H89": 1.54}}, {"state": "the saddle", "is": "a saddle", "energy_eV": 2.58, "lengths_Å": {"C90–H89": 1.42, "Ge5–C90": 2.23, "Ge1–H89": 1.92}, "angles_deg": {"Ge5–C90–H89": 78, "Ge1–H89–C90": 176}, "imaginary_wavenumber_per_cm": 1283, "stiff_vibrations_per_cm": [1338, 1422, 1465, 2850, 3048, 3135], "bonded_neighbours_Å": {"Ge1": "H89 1.92, Si14 2.37, Si13 2.41, Si10 2.44", "Ge5": "C90 2.23, Si14 2.36, Si17 2.39, Si18 2.42", "H89": "Ge1 1.92", "C90": "H92 1.09, H93 1.09, H91 1.11, Ge5 2.23"}, "loewdin_charges_e": {"Ge1": -0.22, "Ge5": 0.2, "H89": 0.16, "C90": -0.68, "mean of all atoms": 0.04}, "gap_eV": {"r²SCAN+rVV10": 1.23, "HSE06-D3(BJ)": 1.64}, "dipole_e_Å": 0.19}, {"state": "the path's end", "is": "a minimum", "energy_eV": 1.33, "lengths_Å": {"C90–H89": 1.09, "Ge5–C90": 3.22, "Ge1–H89": 3.36}, "stiff_vibrations_per_cm": [1319, 1336, 1544, 1549, 3002, 3091, 3118, 3153], "bonded_neighbours_Å": {"Ge1": "Si14 2.41, Si10 2.43, Si13 2.43", "Ge5": "Si14 2.35, Si18 2.36, Si17 2.36", "H89": "C90 1.09", "C90": "H93 1.09, H92 1.09, H91 1.09, H89 1.09"}, "loewdin_charges_e": {"Ge1": -0.24, "Ge5": 0.2, "H89": 0.19, "C90": -0.63, "mean of all atoms": 0.04}, "gap_eV": {"r²SCAN+rVV10": 0.69, "HSE06-D3(BJ)": 1.1}, "dipole_e_Å": 0.01}, {"state": "the surface after the step", "is": "a minimum", "bonded_neighbours_Å": {"Ge1": "Si14 2.36, Si10 2.36, Si13 2.37", "Ge5": "Si14 2.36, Si18 2.36, Si17 2.37"}, "loewdin_charges_e": {"Ge1": -0.05, "Ge5": -0.05, "mean of all atoms": 0.04}, "moments_muB": {"cell": 0.0, "Ge1": 0.55, "Ge5": -0.55}, "gap_eV": {"r²SCAN+rVV10": 0.91, "HSE06-D3(BJ)": 1.33}, "band_edges_from_the_vacuum_eV": {"r²SCAN+rVV10": {"highest_filled": -5.02, "lowest_empty": -4.11}, "HSE06-D3(BJ)": {"highest_filled": -5.22, "lowest_empty": -3.9}}, "dipole_e_Å": -0.03}, {"state": "the leaving gas", "is": "a molecule of CH₄", "lengths_Å": {"C90–H89": 1.09}, "bonded_neighbours_Å": {"H89": "C90 1.09", "C90": "H93 1.09, H89 1.09, H92 1.09, H91 1.09"}, "loewdin_charges_e": {"H89": 0.21, "C90": -0.65, "mean of all atoms": 0.04}, "homo_lumo_gap_eV": {"r²SCAN+rVV10": 9.74, "HSE06-D3(BJ)": 10.18}}]}, "structures": {"about": "Positions in Å of the reacting groups and the atoms that hold them, with the vacuum along +z. The slab is periodic in its plane, so two bonded atoms may be printed a cell apart. The minima and saddles are r²SCAN+rVV10's.", "the path's start": "Ge1 0.00 2.21 17.68; Ge5 1.93 5.55 17.72; Si10 0.00 -0.03 16.90; Si13 -1.94 3.34 16.90; Si14 1.95 3.32 16.90; Si17 -0.01 6.66 16.90; Si18 3.86 6.66 16.90; H89 0.00 2.21 19.22; C90 1.91 5.55 19.69; H91 1.83 6.57 20.06; H92 1.06 4.97 20.05; H93 2.83 5.10 20.07", "the saddle": "Ge1 0.07 2.36 17.93; Ge5 1.86 5.37 17.51; Si10 0.03 0.09 17.03; Si13 -1.87 3.33 16.91; Si14 1.92 3.17 16.68; Si17 -0.06 6.65 16.89; Si18 3.84 6.66 16.99; H89 0.86 3.77 18.97; C90 1.45 4.86 19.65; H91 1.99 5.83 19.73; H92 0.51 5.07 20.15; H93 2.08 4.18 20.22", "the path's end": "Ge1 -0.03 2.18 18.16; Ge5 1.94 5.48 17.20; Si10 0.01 0.08 16.94; Si13 -1.83 3.26 16.94; Si14 1.82 3.15 16.95; Si17 -0.07 6.68 16.87; Si18 3.93 6.70 16.87; H89 1.23 4.82 19.81; C90 1.66 5.63 20.41; H91 2.12 6.40 19.79; H92 0.87 6.08 21.00; H93 2.43 5.21 21.06"}, "notes_on_the_results": {"doubts": ["A further relaxation, which began with an unpaired electron on each lone dangling bond, lowered the surface after the step by 0.11 eV in r²SCAN+rVV10, and the values use that form. The way to it wasn't calculated, and any other state with two such bonds may be too high by about as much."]}, "run_times": ["relaxations with the learned potential PET-MAD and D3(BJ) (93 atoms): 16 s on 8 vCPUs (Intel Xeon).", "search for the step's paths with the learned potential PET-MAD and D3(BJ) (93 atoms): 809 s on 16 vCPUs (Intel Xeon).", "r²SCAN+rVV10 relaxation in our DFT code, with the learned potential PET-MAD choosing the steps, 8 runs (88 to 95 atoms): 42 to 298 s each on 16 vCPUs (AMD EPYC, Intel Xeon).", "r²SCAN+rVV10 single point in our DFT code, with a search for lower electronic states, 10 runs (88 to 93 atoms): 82 to 272 s each on 16 vCPUs (AMD EPYC, Intel Xeon).", "r²SCAN+rVV10 search for saddles and their ends in our DFT code, with the learned potential PET-MAD choosing the steps (93 atoms): 1,090 s on 16 vCPUs (AMD EPYC).", "r²SCAN+rVV10 relaxation of a molecule in our DFT code, with the learned potential PET-MAD choosing the steps (5 atoms): 20 s on 8 vCPUs (Intel Xeon).", "r²SCAN+rVV10 single point of a molecule in our DFT code, with a search for lower electronic states (5 atoms): 27 s on 8 vCPUs (Intel Xeon).", "rev-vdW-DF2 single point of a molecule in our DFT code, with a search for lower electronic states (5 atoms): 18 s on 8 vCPUs (AMD EPYC).", "RPBE single point of a molecule in our DFT code, with a search for lower electronic states (5 atoms): 12 s on 8 vCPUs (AMD EPYC).", "HSE06-D3(BJ) single point of a molecule in our DFT code, with a search for lower electronic states (5 atoms): 25 s on 8 vCPUs (AMD EPYC).", "rev-vdW-DF2 single point in our DFT code, with a search for lower electronic states (93 atoms): 54 s on 16 vCPUs (AMD EPYC).", "RPBE single point in our DFT code, with a search for lower electronic states (93 atoms): 47 s on 16 vCPUs (AMD EPYC).", "HSE06-D3(BJ) single point in our DFT code, with a search for lower electronic states (93 atoms): 15 s on one H200.", "rev-vdW-DF2 single points on 3 structures in our DFT code, with a search for lower electronic states (93 atoms): 392 s on 16 vCPUs (AMD EPYC).", "RPBE single points on 3 structures in our DFT code, with a search for lower electronic states (93 atoms): 152 s on 16 vCPUs (AMD EPYC).", "HSE06-D3(BJ) single points on 3 structures in our DFT code, with a search for lower electronic states (93 atoms): 1,171 s on 16 vCPUs (AMD EPYC).", "r²SCAN+rVV10 force constants by finite differences in our DFT code, 4 runs (88 to 93 atoms): 437 to 2,005 s each on 16 vCPUs (AMD EPYC, Intel Xeon).", "r²SCAN+rVV10 force constants by finite differences in our DFT code (5 atoms): 88 s on 8 vCPUs (AMD EPYC)."]}